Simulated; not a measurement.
{"formula": "Sr3YAg4", "space_group": "P4/mmm", "property": "optical response and colour of a metal", "method": {"name": "r²SCAN", "program": "dft", "known_error": "In our tests on 21 metals, its reflectance near 633 nm missed the measured one by 4 percentage points in the median, but by 19 to 28 in copper, TiN and AuAl₂, and in an earlier test by 38 in VN."}, "notes": ["The spectrum is that of independent particles, without local fields or spin–orbit coupling. The free electrons' damping isn't calculated, but taken as 0.1 eV. The transitions between bands are smeared by 0.1 eV, and their lifetimes, which would smooth peaks and dips, are left out.", "A reflectance is a flat surface's at normal incidence, and the colour is that of its mirror reflection in daylight. They and ε are means over polarisations. The film is free-standing and has that mean ε, and the sunlight is AM1.5G. The sphere is far smaller than the wavelength, and a value for a range is a mean over photon energy. The dip is the lowest clear local minimum from 390 to 750 nm, and its place is only rough.", "r²SCAN puts the filled d bands of Ag too high, so any transitions from them begin too low, in a true metal by some tenths of an eV.", "The lowest plasmon is taken as the first energy at which ε₁ rises through zero with an ε₂ under 2, or under 5 if that zero is sharp. The strongest peak of energy loss can lie far higher. Over 8 eV ε₁ often grazes zero, so the plasmon can be many eV wide, and another zero could have counted. Its energy hasn't been tested against measurement."], "values": {"unscreened_plasma_energy_of_free_electrons_eV": 4.65, "least_unscreened_plasma_energy_over_polarisations_eV": 4.24, "polarisation_of_plasmon_and_onset": "across c", "lowest_plasmon_eV": 10.3, "interband_onset_eV": null, "reflectance_percent": {"450 nm": 44, "550 nm": 41, "633 nm": 35, "650 nm": 36}, "permittivity_at_633_nm": {"ε1": -0.12, "ε2": 6.1}, "dip_in_reflectance": {"wavelength_nm": 620, "reflectance_percent": 34}, "interband_ε2": {"0.5 eV": 45, "0.75 eV": 18, "1 eV": 11, "1.25 eV": 7.1, "1.5 eV": 5.1, "2 eV": 6.3, "3 eV": 6.4, "5 eV": 3.8}, "plasmonic_quality_−ε1/ε2_at_633_nm": 0.02, "colour_CIELAB": {"L*": 70, "a*": -7, "b*": -4, "C*": 8}, "sunlight_absorbed_by_an_opaque_piece_percent": 40, "daylight_through_a_10_nm_film_percent": 45, "width_of_hyperbolic_range_eV": 0.0, "absorption_of_a_small_sphere_in_water_um2_per_um3": {"400 to 700 nm": 33, "700 to 1350 nm": 13}, "mean_interband_ε2_from_800_to_2500_nm": 14}, "structure": {"cell": {"a": 3.809, "c": 15.452}, "sites": [["Sr", "1a", 0, 0, 0], ["Sr", "2g", 0, 0, 0.2576], ["Y", "1b", 0, 0, 0.5], ["Ag", "2h", 0.5, 0.5, 0.1275], ["Ag", "2h", 0.5, 0.5, 0.3999]], "relaxed_in": "r²SCAN", "starting_structure": "a calculated one from the Alexandria database"}, "ground_state": {"method": "r²SCAN", "program": "dft", "energy_above_hull_meV_per_atom": 56, "magnetic_order": "none"}, "notes_on_the_results": {"notes": ["The free electrons' plasma energy is 4.65 eV (4.8 across c and 4.2 along c). The plasmon is given for light polarised across c, where the crystal conducts best. That polarisation's ε₁ first rises through zero at 2.01 eV, but with an ε₂ of 6.9 that is too damped to count as a plasmon. The lowest zero that is sharp, or has little loss, is the plasmon at 10.30 eV.", "Up to 8 eV, the mean ε₂ of the transitions between bands has local peaks of 9.8 at 2.3 eV and 4.2 at 4.8 eV. For light polarised across c, the ε₂ of the transitions between bands is already over 1 at 0.3 eV, the lowest energy that is looked at, so no onset is given. A clear window, in which it stays under 1 just above the plasmon, is looked for only where the plasmon lies under 5 eV.", "At 633 nm, by axis, ε is −0.49 + 6.3i across c and 0.61 + 5.8i along c. Depending on the polarisation, it reflects 36% across c and 31% along c, a contrast of 5 points.", "Between 0.5 and 5 eV, a small sphere of it in water absorbs with its most prominent peak at 3.92 eV, where its cross-section for each volume is 79 μm² per μm³ and ε is −1.4 + 3.8i for the polarisation that absorbs most. The sphere's plasmon needs ε₁ near −3.5 and a small ε₂.", "From 4.70 eV to 5.13 eV, ε₁ is negative for one polarisation and positive for another, and that is the widest of several such stretches. But to count as hyperbolic it has to be larger in size than ε₂ in both, and no such range is 0.05 eV wide. Within that stretch it comes nearest at 4.80 eV, where ε is 0.50 + 4.1i across c and −0.52 + 4.3i along c."]}, "run_times": {"this_property": ["r²SCAN single point with independent-particle optics (8 atoms, 256 k-points, 128-point k-mesh for the optics, 144 bands, k·p interpolation between the k-points): 65 s on 4 vCPUs (AMD EPYC)."]}}